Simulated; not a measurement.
{"formula": "BaCeNiS3", "space_group": "Cmcm", "property": "band gap", "method": {"name": "HSE06, without phonons or spin–orbit coupling", "program": "dft", "known_error": "In our tests on 44 magnetic insulators of 3d metals, HSE06 missed the measured gap, mostly an edge of absorption, by 0.7 eV on average, and was usually too wide."}, "notes": ["The least direct gap is taken within one spin.", "HSE06 can open a false gap in a magnetic chalcogenide, pnictide or intermetallic compound of V, Cr, Fe, Co or Ni that is really a metal, or make a real gap far too wide: in one of our tests three times the measured one.", "Coordinates of k are in the reciprocal axes of the conventional cell.", "The remaining notes are on the crystal's structure and ground state.", "r²SCAN leaves the 4f electron of trivalent Ce at the Fermi level, which can make an insulator a metal. A partly filled 4f shell has several states in r²SCAN, and a calculation can end in one that is up to 0.1 eV per atom above the lowest.", "r²SCAN's large moments can open a gap in a chalcogenide or pnictide of Fe, Co or Ni that is really a metal, as FeSe is, though a real gap may also be over twice as wide.", "r²SCAN can choose the wrong magnetic order, or give one to a crystal that really has none."], "caution": "Some of these results are doubtful; see the notes after them.", "values": {"band_gap_eV": 0.88, "gap_type": "indirect", "valence_top_at": "Γ", "conduction_bottom_at": "zone-boundary point k = (0, 1, 0)", "least_direct_gap_eV": 1.06, "least_direct_gap_at": "zone-boundary point k = (0, 1, 0)", "sizes_of_the_largest_moments_within_atomic_spheres_μB": {"Ce": 0.97, "Ni": 0.92}}, "structure": {"cell": {"a": 4.005, "b": 13.525, "c": 10.334}, "sites": [["Ba", "4c", 0, 0.2596, 0.25], ["Ce", "4a", 0, 0, 0], ["Ni", "4c", 0, 0.5295, 0.25], ["S", "4c", 0, 0.9382, 0.25], ["S", "8f", 0, 0.3678, 0.5739]], "relaxed_in": "r²SCAN", "starting_structure": "a calculated one from the Alexandria database"}, "ground_state": {"method": "r²SCAN", "program": "dft", "energy_above_hull_meV_per_atom": 20, "band_gap_eV": 0.1, "magnetic_order": "ferrimagnetic"}, "notes_on_the_results": {"notes": ["Both edges belong to the spin of the positive moments.", "HSE06's state is the lower of two that were found with the d or f orbitals filled differently, by 21 meV per atom."]}, "run_times": {"this_property": ["HSE06 single point with band energies, 3 runs (12 atoms, 24 k-points, spin-polarised): from 5.0 min to 23 min (both of those: bands at 5 k-points) on 16 vCPUs (Intel Xeon), summing to 34 min.", "PBEsol+U single point, 2 runs (12 atoms, 12 k-points, spin-polarised): 27 s to 3.0 min each on 4 vCPUs (Intel Xeon).", "PBEsol+U search for the lowest filling of the orbitals (12 atoms, 12 k-points, spin-polarised, light settings): 4.2 min on 4 vCPUs (Intel Xeon).", "Together these used 9.7 vCPU-hours."]}}